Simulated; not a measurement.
{"formula": "Cs3KCd2Sn2", "space_group": "Pm", "property": "relaxed structure and formation energy", "method": {"name": "r²SCAN", "program": "dft", "known_error": "On alloys and other crystals with few anions or none in our tests, it missed measured formation enthalpies by 0.05 eV per atom and volumes by 1.5% on average. Its competing phases and elements may have used any of our builds. Put on one zero, their energies agreed within 0.13 meV per atom in nine of ten, but about one magnetic run in fifty ended in another state."}, "notes": ["A learned potential took the relaxation's first steps, and DFT finished it. No distortion of lower symmetry was looked for, except any that an order of spins or orbitals brings, so the crystal may be unstable against one.", "The values with spin–orbit coupling rest on a further run, with no atom moved. All the others leave it out.", "The hull is built from a list of measured and predicted phases of these elements, in the same method. Most of those were relaxed by a learned potential and then loosely by DFT, which in a few left the potential's cell as it was.", "A label such as Cs1 counts that element's sites, in the structure's order.", "The formation energy is relative to bcc Cs, bcc K, hcp Cd and grey Sn.", "Our list of phases has no other structure of this formula, so none was compared."], "caution": "Some of these results are doubtful; see the notes after them.", "structure": {"cell": {"a": 7.136, "b": 6.863, "c": 7.636, "beta": 106.99}, "sites": [["Cs", "1a", 0, 0, 0], ["Cs", "1a", 0.3536, 0, 0.6774], ["Cs", "1b", 0.081, 0.5, 0.3614], ["K", "1b", 0.7389, 0.5, 0.6881], ["Cd", "2c", 0.5399, 0.2479, 0.1902], ["Sn", "1a", 0.7836, 0, 0.4424], ["Sn", "1b", 0.3221, 0.5, 0.9239]], "relaxed_in": "r²SCAN", "before_relaxation": {"source": "a calculated one from the Open Quantum Materials Database", "space_group": "Pm", "cell": {"a": 7.289, "b": 6.952, "c": 7.426, "beta": 106.49}, "sites": [["Cs", "1a", 0, 0, 0], ["Cs", "1a", 0.3495, 0, 0.6677], ["Cs", "1b", 0.0561, 0.5, 0.3669], ["K", "1b", 0.7101, 0.5, 0.7038], ["Cd", "2c", 0.5289, 0.2497, 0.1921], ["Sn", "1a", 0.7815, 0, 0.4425], ["Sn", "1b", 0.2969, 0.5, 0.9242]]}}, "values": {"formation_energy_eV_per_atom": -0.29, "energy_above_hull_meV_per_atom": 9, "cohesive_energy_eV_per_atom": 1.73, "band_gap_eV": 0.52, "gap_is_direct": false, "least_direct_gap_eV": 0.53, "density_g_per_cm3": 4.18, "volume_Å3_per_atom": 44.7, "magnetic_order": "none", "formation_energy_with_spin_orbit_eV_per_atom": -0.292, "band_gap_with_spin_orbit_eV": 0.51, "least_direct_gap_with_spin_orbit_eV": 0.53, "dimensions_of_bonding": 3, "is_polar": true, "nearest_neighbours_Å": {"Cd–Sn": 2.77, "K–Sn": 3.9, "Cs–Sn": 3.94, "Cs–K": 3.97, "Cs–Cs": 4.01}, "neighbours": {"Cs1": "5 Cs at 4.01 to 5.05 Å, 4 Cd (2 at 4.07 and 2 at 4.31 Å), 4 Sn (1 at 4.08, 1 at 4.10 and 2 at 4.26 Å) and 2 K at 4.28 Å", "Cs2": "4 Sn (1 at 3.94, 2 at 3.95 and 1 at 3.98 Å), 5 Cs at 4.01 to 5.05 Å, 4 Cd (2 at 4.12 and 2 at 4.63 Å) and 2 K at 4.38 Å", "Cs3": "3 K (1 at 3.97, 1 at 4.63 and 1 at 5.01 Å), 4 Cd (2 at 4.08 and 2 at 4.23 Å), 4 Sn (1 at 4.13, 2 at 4.17 and 1 at 4.18 Å) and 4 Cs (2 at 4.32 and 2 at 4.34 Å)", "K": "4 Sn (1 at 3.90, 2 at 3.97 and 1 at 4.02 Å), 7 Cs at 3.97 to 5.01 Å and 2 Cd at 4.04 Å [2 more Cd at 4.78 Å]", "Cd": "2 Sn at 2.77 Å (175° apart), 2 Cd at 3.40 and 3.46 Å, 1 K at 4.04 Å and 6 Cs at 4.07 to 4.63 Å", "Sn1 and Sn2": "2 Cd at 2.77 Å (76 to 77° apart), 6 Cs at 3.94 to 4.26 Å and 2 K at 3.90 to 4.02 Å"}, "lowest_mixture_of_other_formulas": [{"formula": "Cs2CdSn", "space_group": "Cmcm", "share_of_atoms": 0.75, "formation_energy_eV_per_atom": -0.301, "structure_is_by_analogy": true}, {"formula": "K2CdSn", "space_group": "Cmcm", "share_of_atoms": 0.25, "formation_energy_eV_per_atom": -0.293, "structure_is_from": "the Materials Project"}], "energy_above_that_mixture_meV_per_atom": 9}, "notes_on_the_results": {"notes": ["With a gap as narrow as this crystal's, r²SCAN can put the wrong valley lowest, as it does in Ge.", "No moments survive from a start with parallel spins.", "The band gap is indirect, from a point near k = (0.32, 0, −0.54) to Γ. The least direct gap lies at Γ. Here k is in the reciprocal axes of the conventional cell.", "At its size, the gap in r²SCAN is typically 20 to 40% too narrow, by our tests, and can be under half the real one."]}, "run_times": {"relaxation_and_ground_state": ["The learned potential PET-MAD, first guess at the structure, which DFT may not use (8 atoms): 9 s on 4 vCPUs (AMD EPYC).", "r²SCAN single point, 3 runs (8 atoms): from 17 s (36 k-points) to 34 s (128 k-points) on 4 vCPUs (Intel Xeon), summing to 82 s.", "r²SCAN relaxation, 2 runs (8 atoms): 9 s (120 k-points, 2 steps) and 17 s (60 k-points, 7 steps) on 16 vCPUs.", "r²SCAN single point with band energies (8 atoms, 72 k-points, bands at 127 k-points): 16 s on 16 vCPUs (Intel Xeon).", "r²SCAN single point with band energies (8 atoms, 72 k-points, bands at 30 k-points): 45 s on 4 vCPUs (Intel Xeon).", "r²SCAN+SOC single point with band energies (8 atoms, 36 k-points, bands at 15 k-points): 22 s on 16 vCPUs (Intel Xeon).", "Together these used 26 vCPU-minutes."]}}